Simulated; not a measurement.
{"formula": "Pd0.492Ag0.508", "space_group": "Fm-3m", "property": "random alloy", "of": {"alloy": "Pd1-xAgx", "x": 0.508}, "method": {"name": "r²SCAN on a special quasirandom cell of 63 atoms, at 0 K and without the entropy of mixing", "program": "The DFT code, and icet 4.0 for the arrangement", "known_error": "In our tests on eight alloys of two metals, the mixing energy missed the measured or fitted one by 17 meV per atom on average, and by 48 in Cu–Au."}, "notes": ["The cell's spins were started in the ferromagnetic order that was found for Pd. No other start was tried, so a lower state may exist, and a real alloy's spins may be disordered. The mixing energy is taken from each end member's own lowest state, which for Ag has no moments.", "The distances are means over each shared site's 12 nearest atoms.", "The formation energy is relative to fcc Ag and fcc Pd (ferromagnetic in r²SCAN, unlike the real metal; the moments lower it by about 10 meV per atom).", "Our list of phases has no other structure of this formula, so none was compared."], "values": {"mixing_energy_meV_per_atom": -63.8, "interaction_parameter_eV_per_shared_site": -0.255, "formation_energy_eV_per_atom": -0.064, "net_spin_moment_μB_per_atom": 0.0, "density_g_per_cm3": 11.11, "volume_Å3_per_atom": 16.01, "volume_above_vegards_law_percent": -0.7, "mean_nearest_neighbour_distances_Å": {"Pd–Pd": 2.81, "Pd–Ag": 2.83, "Ag–Ag": 2.85}}, "structure": {"cell": {"a": 4.001}, "sites": [[{"Pd": 0.492, "Ag": 0.508}, "4a", 0, 0, 0]], "relaxed_in": "r²SCAN", "starting_structure": "one between the relaxed Pd and Ag, both begun in the structure of Pd, which is a measured one from the Crystallography Open Database"}, "ground_state": {"method": "r²SCAN", "program": "dft", "energy_above_hull_meV_per_atom": 14}, "notes_on_the_results": {"notes": ["Among measured and predicted phases the hull is of PdAg (R-3m) and Pd4Ag5 (C2/m), and lies 78 meV per atom below the end members in this structure, from which the mixing energy is taken.", "The mixing energy takes the end members on their usual meshes, and would be −62.7 meV per atom with them on the cell's own k-points. In our tests on small cells of metals, the k-points left errors of up to 4 meV per atom in the mixing energy.", "The cell ended with next to no moment.", "The structure is the supercell's average, in Pd's symmetry, and the atoms lie up to 0.06 Å from its sites. A learned potential took the relaxation's first steps, and DFT finished it."]}, "run_times": {"this_property": ["r²SCAN single point, 14 runs: from 1 s (1 atom, 15×15×15 k-mesh, light settings) to 44 s (1 atom, 6,300 k-points, spin-polarised) on 4 vCPUs, summing to 2.7 min.", "r²SCAN single point (63 atoms, 100 k-points): 40 min on 16 vCPUs (AMD EPYC).", "r²SCAN relaxation, 5 runs (1 atom): from 3 s (17×17×17 k-mesh, 4 steps) to 19 s (24×24×24 k-mesh, spin-polarised, 4 steps) on 4 vCPUs, summing to 45 s.", "r²SCAN relaxation, 2 runs (63 atoms, 48 k-points, spin-polarised, 4 steps): 2.6 to 3.7 h each on 16 vCPUs.", "r²SCAN single point with band energies, 2 runs (1 atom): 2 s (14×14×14 k-mesh, bands at 376 k-points) and 10 s (24×24×24 k-mesh, bands at 413 k-points, spin-polarised) on 4 vCPUs (Intel Xeon).", "The learned potential PET-MAD, first guess at the structure, which DFT may not use (1 atom): 12 s on 4 vCPUs (Intel Xeon).", "The learned potential PET-OMat, relaxations of the shaken end members, with the choice of their supercell (63 atoms): 37 s on 4 vCPUs (Intel Xeon).", "icet and the learned potential PET-OMat, search for a special quasirandom structure, and its relaxation to start DFT from (63 atoms): 25 s on 4 vCPUs (Intel Xeon).", "Together these used 112 vCPU-hours.", "Its runs, timed or not, include those on its pure end members."]}}